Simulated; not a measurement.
{"formula": "Zr2AuN", "space_group": "Cmcm", "property": "relaxed structure and formation energy", "method": {"name": "r²SCAN", "program": "our DFT code", "known_error": "On compounds other than oxides and halides in our tests, it missed measured formation enthalpies by 0.06 eV per atom and volumes by 1.6% on average. Its competing phases and elements may have used any of our builds. Put on one zero, their energies agreed within 0.13 meV per atom in nine of ten, but about one magnetic run in fifty ended in another state."}, "notes": ["A learned potential took the relaxation's first steps, and DFT finished it. No distortion of lower symmetry was looked for, except any that an order of spins or orbitals brings, so the crystal may be unstable against one.", "The values with spin–orbit coupling rest on a further run, with no atom moved. All the others leave it out. In our tests on six compounds, our DFT code and VASP differed by 0.01 eV per atom on average in the coupling's effect on the formation energy.", "The hull is built from a list of measured and predicted phases of these elements, in the same method. Most of those were relaxed by a learned potential and then loosely by DFT, which in a few left the potential's cell as it was.", "In our tests the cohesive energies of 22 transition metals missed by 0.4 eV per atom on average, and a compound carries its elements' errors in proportion.", "The states at the Fermi level are averaged over about 0.1 eV.", "A label such as Zr1 counts that element's sites, in the structure's order.", "The formation energy is relative to ω-Zr (lower in r²SCAN than its usual form), fcc Au and N₂ molecules.", "Our list of phases has no other structure of this formula, so none was compared."], "values": {"formation_energy_eV_per_atom": -1.321, "energy_above_hull_meV_per_atom": 0, "cohesive_energy_eV_per_atom": 6.22, "band_gap_eV": 0.0, "states_at_fermi_level_per_eV_per_atom": 0.26, "unenhanced_sommerfeld_coefficient_mJ_per_K2_per_mol_of_atoms": 0.61, "density_g_per_cm3": 10.19, "volume_Å3_per_atom": 16.03, "magnetic_order": "none", "formation_energy_with_spin_orbit_eV_per_atom": -1.341, "band_gap_with_spin_orbit_eV": 0.0, "states_at_fermi_level_with_spin_orbit_per_eV_per_atom": 0.25, "dimensions_of_bonding": 3, "is_polar": false, "nearest_neighbours_Å": {"Zr–N": 2.25, "Au–Au": 2.78}, "neighbours": {"Zr1": "2 N at 2.26 Å (92° apart), 6 Au (4 at 3.00 and 2 at 3.08 Å) and 7 Zr (1 at 3.12, 2 at 3.26 and 4 at 3.35 Å)", "Zr2": "4 N (2 at 2.25 and 2 at 2.30 Å), 1 Au at 2.86 Å and 11 Zr at 3.09 to 3.35 Å", "Au": "4 Au (2 at 2.78 and 2 at 3.26 Å) and 7 Zr (1 at 2.86, 4 at 3.00 and 2 at 3.08 Å)", "N": "6 Zr (2 at 2.25, 2 at 2.26 and 2 at 2.30 Å) [NZr₆ octahedron, angles 85 to 95°]"}, "lowest_mixture_of_other_formulas": [{"formula": "ZrN", "space_group": "P6_3/mmc", "share_of_atoms": 0.385, "formation_energy_eV_per_atom": -1.953, "structure_is_from": "our own calculations"}, {"formula": "Zr7Au10", "space_group": "Cmce", "share_of_atoms": 0.327, "formation_energy_eV_per_atom": -0.652, "structure_is_by_analogy": true}, {"formula": "Zr3AuN", "space_group": "Cmcm", "share_of_atoms": 0.288, "formation_energy_eV_per_atom": -1.151, "structure_is_from": "Alexandria"}], "energy_above_that_mixture_meV_per_atom": -25}, "structure": {"cell": {"a": 3.259, "b": 17.184, "c": 4.579}, "sites": [["Zr", "4c", 0, 0.1061, 0.25], ["Zr", "4c", 0, 0.2876, 0.25], ["Au", "4c", 0, 0.4543, 0.25], ["N", "4c", 0, 0.697, 0.25]], "relaxed_in": "r²SCAN", "before_relaxation": {"source": "a calculated one from the Alexandria database", "space_group": "Cmcm", "cell": {"a": 3.272, "b": 17.343, "c": 4.616}, "sites": [["Zr", "4c", 0, 0.1065, 0.25], ["Zr", "4c", 0, 0.2872, 0.25], ["Au", "4c", 0, 0.4541, 0.25], ["N", "4c", 0, 0.6971, 0.25]]}}, "notes_on_the_results": {"notes": ["Through its 2 N, Zr1 shares an edge with 1 Zr, and corners with 8 Zr (Zr–N–Zr 92 to 180°). Through its 4 N, Zr2 shares edges with 5 Zr, and corners with 10 Zr (Zr–N–Zr 93 to 180°). That count leaves out Au.", "The ZrN in the mixture lies 16 meV per atom below a measured form, which is in space group Fm-3m (COD 1538058).", "The relaxed crystal is itself among the listed phases, one from Alexandria.", "No lower state came from starting with parallel spins.", "Its electrons could fill whole bands, but these overlap the next by at least 0.78 eV."]}, "run_times": {"relaxation_and_ground_state": ["The learned potential PET-MAD, first guess at the structure, which DFT may not use (8 atoms): 10 s on 4 vCPUs (Intel Xeon).", "Our DFT code, r²SCAN single point, 5 runs (8 atoms): from 11 s (80 k-points, spin-polarised) to 26 s (825 k-points) on 4 vCPUs (AMD EPYC), summing to 86 s.", "Our DFT code, r²SCAN relaxation, 2 runs (8 atoms): 11 s (336 k-points, 6 steps) and 12 s (825 k-points, 4 steps) on 16 vCPUs (AMD EPYC).", "Our DFT code, r²SCAN single point with band energies (8 atoms, 384 k-points, bands at 292 k-points): 10 s on 16 vCPUs (AMD EPYC).", "Our DFT code, r²SCAN single point with density of states (8 atoms, 189 k-points, 1,512-point k-mesh for the density of states): 9 s on 16 vCPUs (AMD EPYC).", "Our DFT code, r²SCAN+SOC single point with density of states (8 atoms, 189 k-points, 1,512-point k-mesh for the density of states): 24 s on 16 vCPUs (AMD EPYC).", "Together these used 24 vCPU-minutes."]}}